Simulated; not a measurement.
{"material": "amorphous SiO₂/largely crystalline HfO₂ with an oxide layer of 50% Nd and 50% Sc, at 3.6×10¹⁴ cations/cm²", "family": "thinner and thicker dipole layers between amorphous silica and largely crystalline hafnia", "design": {"dopant": "Sc", "codopant": "Nd", "share": 50, "cations": 4}, "added_cations_1e14_per_cm2": {"Nd": 1.81, "Sc": 1.81}, "method": "Learned potentials made this structure. NEP89 quenched the two films, and PET-MAD relaxed them, and then, with every mass set to 25 u, melted the middle of the stack at 5000 K, held it at 3200 K for 4.5 ps, cooled it to 1400 K in 9 ps and then to 100 K, and relaxed it. r²SCAN in our DFT code at 500 eV (PAW, Γ point, dipole correction) then relaxed it for up to 12 steps, towards 0.12 eV/Å. Atoms tagged 0 stayed where the potentials put them, and those tagged 2 moved as one body. The undoped stacks' and crystalline oxides' values were calculated beforehand in our DFT code, with the same PAW files. A threshold shift is the vacuum step of a blank, which is the same stack with a layer of HfO₂, less this stack's. The learned potential is poor for open 4f shells, so it melted La in place of Nd, and only the DFT relaxation tells the two apart. There Nd is trivalent, with its 4f electrons held in the core, so their levels are left out of the gap. The blank's layer has as many cations as this one. What HSE06 adds to the blank is taken from a blank with eight. No cell was tested for whether bonds still join the silica to the hafnia.", "check_against_measurements": "At this dose the method failed its check. With La, Al and Y, mean shifts from the blank were 0.165 V off, where predicting no shift gives 0.166, though the three came out in the measured order. From the stack with no layer, which wasn't the check's zero, they were 0.05 V off. The measured values were interpolated or scaled from other doses, and the other elements and quantities are unchecked at this one. No measured shift was compared for Nd. Measured with Sc alone, in other stacks: −0.05 V for a whole film of its oxide, with fixed charge taken out (Adachi et al., ECS Transactions 11(4), 157, 2007).", "limits": "There is no silicon channel, gate metal or fixed charge, and the layer was put at the interface by hand. The potentials have no explicit long-range electrostatics. PET-MAD's energies favour large dipoles more than r²SCAN's do, so it probably exaggerates differences between layers. The slab's free faces can set its gap. The melt's height is fixed by an assumed volume for each oxide, which the added thickness mostly repeats.", "note": "This is one small glass. Its step scatters from glass to glass by 0.6 to 1.2 V, depending on the layer, so only the mean of many is a prediction. A state's shares are as our DFT code divides it among the atoms, and another division would give other shares.", "caution": "Some of these results are doubtful; see the notes after them.", "zero_of_the_shifts": "The blank only adds HfO₂ to HfO₂, which should shift nothing, yet its vacuum step lies 0.21 ± 0.05 V from that of the stack with no layer, for an unknown cause. So the zero of these shifts is unsure by about that much, and those from the blank were mostly more negative than the measured ones.", "threshold_shift_of_all_cells_V": {"mean": -0.239, "standard_error": 0.07, "cells": 127, "mean_from_the_stack_with_no_layer": -0.028}, "r2SCAN": {"vacuum_step_hafnia_less_silica_eV": -1.708, "slab_gap_eV": 3.959, "highest_filled_state_shares": {"O": 0.96, "Si": 0.02, "Hf": 0.0, "Sc": 0.01, "Nd": 0.01}, "lowest_empty_state_shares": {"O": 0.39, "Si": 0.0, "Hf": 0.61, "Sc": 0.0, "Nd": 0.0}, "threshold_shift_V": 1.031, "largest_force_left_eV_per_angstrom": 0.099, "dopants": {"Nd": {"effective_coordination_number": 5.27, "oxygen_bond_angstrom": 2.399, "share_of_its_oxygens_on_Si": 0.6, "share_of_its_oxygens_on_Hf": 0.4}, "Sc": {"effective_coordination_number": 4.98, "oxygen_bond_angstrom": 2.112, "share_of_its_oxygens_on_Si": 0.36, "share_of_its_oxygens_on_Hf": 0.73}}, "Si_O_Si_bridges": 44, "oxygens_on_one_Si": 8, "O_O_bonds": 0}, "structure_from_the_learned_potentials": {"cell_angstrom": [10.5, 10.5, 27.0], "elements": "O Si O Si O O O O O O Si O Si O O O O Si O Si O O O Si O O Si O O O O Si Si Si O O Si O Si O O O O O O O Si Si Si O Si O Si Si O Si O O O O Si O Si Si O O O O O O Si O O Hf O O O O O O O Hf O O Hf O O Hf Hf Hf Hf O O O O O Hf O O O O O Hf O Hf Hf Hf O Hf O Hf Hf O O O Hf O Hf Hf O O O O Hf O O O O O O Hf O O Hf O O Hf O O Hf Hf O O O Sc O Nd O Sc O Nd O O O", "tags": "1000110001011011010110111001100111110001110011100010011110000100000001001121121222111222111222112121122121211221121121122122122221122211211222111111111111", "positions_angstrom": [[8.503, 4.742, 11.971], [8.499, 0.38, 6.257], [6.005, 5.307, 7.849], [9.253, 5.872, 6.792], [7.951, 2.233, 11.427], [7.111, 3.899, 9.638], [2.183, 1.842, 8.038], [8.112, 10.235, 7.7], [0.698, 2.908, 6.117], [6.402, 8.994, 9.288], [9.8, 2.844, 6.964], [10.158, 5.672, 10.297], [0.967, 1.618, 9.125], [5.594, 0.103, 7.231], [3.422, 4.12, 12.344], [0.152, 6.38, 12.838], [1.512, 9.627, 7.706], [7.071, 8.567, 10.713], [10.091, 1.973, 8.301], [9.502, 7.005, 9.643], [4.508, 4.027, 9.792], [7.318, 10.379, 5.245], [6.546, 1.005, 9.586], [4.599, 4.603, 11.338], [7.847, 9.959, 11.252], [7.854, 5.862, 5.96], [1.434, 7.113, 5.943], [0.755, 0.162, 9.729], [2.585, 8.586, 9.686], [1.994, 0.681, 5.677], [9.397, 4.352, 7.331], [1.194, 9.235, 10.318], [0.848, 2.312, 12.049], [3.124, 3.144, 13.64], [1.326, 9.457, 11.88], [5.917, 0.933, 12.303], [5.011, 2.874, 6.042], [5.503, 6.865, 5.742], [4.252, 7.87, 5.75], [8.158, 7.403, 10.485], [3.541, 8.371, 12.572], [1.251, 2.462, 10.464], [9.069, 6.907, 8.055], [4.816, 9.271, 5.034], [10.495, 8.241, 9.897], [4.516, 6.214, 11.208], [7.439, 3.774, 11.244], [2.5, 8.381, 8.098], [2.096, 2.129, 6.433], [8.59, 2.023, 6.235], [4.768, 7.305, 12.429], [5.71, 4.23, 5.461], [5.738, 3.947, 8.725], [10.09, 5.199, 11.9], [2.601, 0.23, 16.332], [7.036, 0.925, 11.153], [0.411, 3.849, 12.32], [1.685, 7.072, 7.562], [0.053, 6.23, 5.824], [9.991, 10.393, 5.951], [1.025, 9.971, 6.176], [6.005, 4.067, 11.957], [6.66, 10.376, 8.412], [6.28, 5.552, 6.248], [3.852, 8.416, 7.216], [5.303, 1.534, 5.16], [3.381, 3.003, 6.008], [5.571, 2.79, 7.587], [1.128, 8.597, 5.348], [4.503, 10.29, 14.496], [5.718, 0.02, 5.607], [2.946, 6.941, 5.257], [0.748, 2.496, 17.473], [4.488, 9.533, 16.441], [6.272, 9.208, 20.146], [4.515, 5.486, 18.202], [2.739, 5.668, 16.226], [6.269, 3.961, 20.148], [9.842, 0.178, 16.219], [8.022, 3.635, 21.959], [8.021, 8.886, 21.959], [4.519, 5.075, 20.441], [8.128, 7.803, 17.806], [0.989, 0.034, 18.33], [9.752, 1.242, 17.866], [9.77, 9.209, 20.143], [1.028, 1.193, 21.906], [8.02, 10.324, 20.433], [1.296, 4.186, 16.525], [2.599, 1.431, 17.851], [7.731, 4.051, 16.378], [9.773, 1.234, 19.952], [4.522, 1.193, 21.906], [2.768, 3.962, 20.148], [4.455, 2.757, 14.476], [2.298, 1.879, 12.905], [4.522, 10.323, 20.434], [4.498, 0.415, 18.196], [1.019, 3.633, 21.966], [7.727, 10.202, 14.385], [1.069, 5.286, 18.28], [6.271, 6.485, 19.956], [2.77, 7.739, 21.538], [6.346, 5.529, 16.186], [2.77, 2.486, 21.533], [8.023, 9.353, 16.281], [9.771, 2.488, 21.534], [9.775, 4.953, 16.308], [0.971, 9.298, 16.387], [1.016, 8.886, 21.96], [1.02, 5.074, 20.441], [9.704, 6.521, 17.734], [1.348, 9.258, 14.373], [2.773, 1.239, 19.946], [8.005, 0.016, 18.232], [2.862, 6.888, 17.841], [4.516, 3.633, 21.962], [6.263, 6.847, 17.755], [6.163, 1.169, 14.305], [9.774, 3.958, 20.147], [8.014, 1.196, 21.903], [7.994, 5.308, 18.284], [1.027, 6.446, 21.91], [1.019, 10.325, 20.433], [9.675, 8.223, 15.757], [2.775, 6.489, 19.954], [2.769, 9.213, 20.151], [9.77, 6.485, 19.956], [8.022, 6.445, 21.912], [4.534, 8.058, 18.078], [6.425, 1.499, 17.919], [6.269, 1.236, 19.947], [4.522, 8.883, 21.959], [6.272, 7.737, 21.538], [2.873, 8.213, 16.17], [8.258, 2.556, 17.688], [9.771, 7.741, 21.535], [3.096, 3.192, 17.124], [6.103, 8.111, 11.92], [6.269, 2.488, 21.531], [8.023, 5.075, 20.439], [4.521, 6.442, 21.916], [0.901, 7.771, 17.765], [5.877, 3.21, 17.205], [4.539, 4.396, 16.328], [7.306, 2.763, 14.929], [9.74, 9.643, 13.186], [6.212, 8.357, 16.249], [2.821, 10.077, 13.278], [10.339, 1.2, 12.569], [2.23, 6.752, 14.017], [6.228, 0.424, 16.296], [2.033, 3.906, 14.594], [4.559, 6.47, 13.793]]}, "structure_after_r2SCAN": {"cell_angstrom": [10.5, 10.5, 27.0], "elements": "O Si O Si O O O O O O Si O Si O O O O Si O Si O O O Si O O Si O O O O Si Si Si O O Si O Si O O O O O O O Si Si Si O Si O Si Si O Si O O O O Si O Si Si O O O O O O Si O O Hf O O O O O O O Hf O O Hf O O Hf Hf Hf Hf O O O O O Hf O O O O O Hf O Hf Hf Hf O Hf O Hf Hf O O O Hf O Hf Hf O O O O Hf O O O O O O Hf O O Hf O O Hf O O Hf Hf O O O Sc O Nd O Sc O Nd O O O", "tags": "1000110001011011010110111001100111110001110011100010011110000100000001001121121222111222111222112121122121211221121121122122122221122211211222111111111111", "positions_angstrom": [[8.366, 4.85, 11.946], [8.499, 0.38, 6.257], [6.005, 5.307, 7.849], [9.253, 5.872, 6.792], [7.789, 2.286, 11.53], [7.079, 3.891, 9.658], [2.183, 1.842, 8.038], [8.112, 10.235, 7.7], [0.698, 2.908, 6.117], [6.34, 9.026, 9.307], [9.8, 2.844, 6.964], [10.1, 5.754, 10.309], [0.974, 1.661, 9.114], [5.594, 0.103, 7.231], [3.256, 4.154, 12.117], [-0.018, 6.453, 12.853], [1.512, 9.627, 7.706], [6.988, 8.598, 10.738], [10.091, 1.973, 8.301], [9.446, 7.071, 9.63], [4.461, 4.082, 9.711], [7.318, 10.379, 5.245], [6.572, 1.054, 9.53], [4.482, 4.698, 11.23], [7.732, 10.012, 11.285], [7.854, 5.862, 5.96], [1.434, 7.113, 5.943], [0.877, 0.226, 9.786], [2.548, 8.564, 9.694], [1.994, 0.681, 5.677], [9.397, 4.352, 7.331], [1.151, 9.231, 10.288], [0.719, 2.418, 11.953], [2.965, 3.3, 13.474], [1.166, 9.341, 11.869], [5.682, 0.994, 12.132], [5.011, 2.874, 6.042], [5.503, 6.865, 5.742], [4.252, 7.87, 5.75], [8.12, 7.482, 10.497], [3.465, 8.489, 12.572], [1.17, 2.607, 10.4], [9.069, 6.907, 8.055], [4.816, 9.271, 5.034], [10.422, 8.332, 9.773], [4.385, 6.312, 11.113], [7.318, 3.835, 11.275], [2.5, 8.381, 8.098], [2.096, 2.129, 6.433], [8.59, 2.023, 6.235], [4.621, 7.347, 12.386], [5.71, 4.23, 5.461], [5.738, 3.947, 8.725], [9.952, 5.283, 11.893], [2.362, 0.493, 16.076], [6.916, 0.98, 11.117], [0.23, 3.913, 12.292], [1.685, 7.072, 7.562], [0.053, 6.23, 5.824], [9.991, 10.393, 5.951], [1.025, 9.971, 6.176], [5.869, 4.189, 11.922], [6.66, 10.376, 8.412], [6.28, 5.552, 6.248], [3.852, 8.416, 7.216], [5.303, 1.534, 5.16], [3.381, 3.003, 6.008], [5.571, 2.79, 7.587], [1.128, 8.597, 5.348], [4.294, 10.518, 14.323], [5.718, 0.02, 5.607], [2.946, 6.941, 5.257], [0.485, 2.725, 17.081], [4.264, 9.79, 16.267], [6.009, 9.514, 19.865], [4.264, 5.756, 17.917], [2.445, 5.966, 15.965], [6.006, 4.267, 19.866], [9.591, 0.34, 15.97], [7.759, 3.941, 21.677], [7.758, 9.193, 21.678], [4.256, 5.382, 20.16], [7.806, 8.099, 17.684], [0.739, 0.341, 18.062], [9.499, 1.51, 17.574], [9.507, 9.515, 19.861], [0.765, 1.499, 21.624], [7.757, 10.63, 20.151], [1.025, 4.472, 16.261], [2.356, 1.739, 17.562], [7.503, 4.335, 16.106], [9.51, 1.541, 19.67], [4.259, 1.499, 21.624], [2.505, 4.268, 19.867], [4.292, 2.934, 14.316], [2.131, 1.983, 12.844], [4.259, 10.629, 20.152], [4.244, 0.719, 17.932], [0.756, 3.939, 21.685], [7.527, 10.372, 14.216], [0.797, 5.553, 17.999], [6.008, 6.792, 19.675], [2.507, 8.045, 21.256], [6.105, 5.787, 15.896], [2.507, 2.792, 21.252], [7.748, 9.576, 16.155], [9.508, 2.795, 21.252], [9.519, 5.229, 16.032], [0.762, 9.547, 16.269], [0.753, 9.192, 21.679], [0.758, 5.38, 20.159], [9.449, 6.869, 17.422], [1.07, 9.414, 14.262], [2.51, 1.545, 19.664], [7.762, 0.306, 17.974], [2.636, 7.149, 17.599], [4.253, 3.939, 21.68], [6.004, 7.074, 17.499], [5.986, 1.35, 14.116], [9.511, 4.264, 19.866], [7.75, 1.502, 21.622], [7.729, 5.599, 17.985], [0.764, 6.752, 21.628], [0.756, 10.631, 20.151], [9.443, 8.312, 15.789], [2.512, 6.795, 19.672], [2.506, 9.52, 19.87], [9.507, 6.791, 19.675], [7.759, 6.751, 21.63], [4.299, 8.34, 17.87], [6.178, 1.826, 17.651], [6.006, 1.542, 19.666], [4.259, 9.189, 21.678], [6.008, 8.043, 21.256], [2.654, 8.482, 15.965], [8.016, 2.836, 17.427], [9.508, 8.047, 21.254], [2.84, 3.512, 16.904], [6.016, 8.1, 11.928], [6.006, 2.794, 21.25], [7.76, 5.381, 20.157], [4.258, 6.748, 21.634], [0.717, 8.061, 17.654], [5.61, 3.503, 16.914], [4.277, 4.677, 15.969], [7.13, 2.953, 14.718], [9.552, 9.828, 13.121], [5.957, 8.584, 16.006], [2.618, 10.227, 13.195], [10.223, 1.267, 12.395], [2.01, 7.037, 13.867], [6.017, 0.644, 16.097], [1.921, 4.139, 14.392], [4.309, 6.445, 13.693]]}, "notes_on_the_results": {"known_limit": "Where our DFT code holds a lanthanide's 4f shell in the core, it uses pslibrary's PAW files with an added f projector. That projector was set by agreement with VASP, so a repeat in VASP isn't wholly independent. "}, "run_times": ["melt and quench of 2 cells with the learned potential PET-MAD, 64 runs (154 atoms): 2,997 to 4,966 s each on 4 vCPUs (AMD EPYC, Intel Xeon).", "r²SCAN relaxation in our DFT code, 128 runs (154 atoms): 98 to 805 s each on 16 vCPUs (AMD EPYC, Intel Xeon).", "HSE06 single point in our DFT code, 4 runs (154 atoms): 372 to 585 s each on 16 vCPUs (AMD EPYC)."]}